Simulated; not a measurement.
{"formula": "CaMg2Sb2", "space_group": "P-3m1", "property": "shifts of the vibrations at Γ with pressure", "method": {"name": "harmonic modes at Γ, from force constants by displacements in r²SCAN+rVV10, in cells with 2% less and more volume, with the shape and atoms relaxed", "program": "Our DFT code, with our own scripts for the modes and their slopes", "known_error": "In our tests on 14 insulators without moments, half of 62 measured slopes, all under 10 cm⁻¹ per GPa, were met within 0.4, and nine in ten within 1.1."}, "notes": ["A Grüneisen parameter is −d ln ν/d ln V, and a slope is that times the frequency over the bulk modulus, both at zero pressure and 0 K.", "In our tests, two codes' Grüneisen parameters differed by up to 0.15 for lines above 170 cm⁻¹, and mostly by up to 0.4 for those from 90 to 150, and none under 90 was compared. For a line near 90 cm⁻¹ that pressure softens fast, they were −5.9 and −4.4.", "Polar modes are taken at their transverse frequencies.", "The values leave out spin–orbit coupling.", "The remaining notes are on the crystal's structure and ground state.", "Without spin–orbit coupling, a narrow gap in r²SCAN+rVV10 of a compound of Sb, Te, Hg or Tl can be too wide as well as too narrow.", "With spin–orbit coupling a gap in r²SCAN+rVV10 is usually too narrow, so it needn't be nearer the real one than the gap without."], "structure": {"cell": {"a": 4.647, "c": 7.523}, "sites": [["Ca", "1a", 0, 0, 0], ["Mg", "2d", "1/3", "2/3", 0.3687], ["Sb", "2d", "1/3", "2/3", 0.7548]], "relaxed_in": "r²SCAN+rVV10", "starting_structure": "a measured one from the Crystallography Open Database"}, "values": {"highest_mode_slope_cm-1_per_GPa": 5.2, "highest_mode_gruneisen_parameter": 0.91, "least_gruneisen_parameter_of_modes_from_50_cm-1": 0.91, "modes": [{"frequency_cm-1": 81, "symmetry": "Eg", "allowed_in": "Raman", "gruneisen_parameter": 1.2, "slope_cm-1_per_GPa": 2.2, "kinetic_energy_and_motion": "Sb 89%"}, {"frequency_cm-1": 124, "symmetry": "A1g", "allowed_in": "Raman", "gruneisen_parameter": 1.0, "slope_cm-1_per_GPa": 2.8, "kinetic_energy_and_motion": "Sb 99%"}, {"frequency_cm-1": 143, "symmetry": "Eu", "allowed_in": "infrared", "gruneisen_parameter": 2.6, "slope_cm-1_per_GPa": 8.2, "kinetic_energy_and_motion": "Ca 88%"}, {"frequency_cm-1": 162, "symmetry": "A2u", "allowed_in": "infrared", "gruneisen_parameter": 2.0, "slope_cm-1_per_GPa": 7.3, "kinetic_energy_and_motion": "Ca 67%, Sb 23%"}, {"frequency_cm-1": 221, "symmetry": "A1g", "allowed_in": "Raman", "gruneisen_parameter": 1.38, "slope_cm-1_per_GPa": 6.9, "kinetic_energy_and_motion": "Mg 99%; stretches Mg–Sb"}, {"frequency_cm-1": 228, "symmetry": "Eu", "allowed_in": "infrared", "gruneisen_parameter": 1.26, "slope_cm-1_per_GPa": 6.5, "kinetic_energy_and_motion": "Mg 83%, Sb 17%; stretches Mg–Sb"}, {"frequency_cm-1": 245, "symmetry": "Eg", "allowed_in": "Raman", "gruneisen_parameter": 1.31, "slope_cm-1_per_GPa": 7.2, "kinetic_energy_and_motion": "Mg 89%; stretches Mg–Sb"}, {"frequency_cm-1": 252, "symmetry": "A2u", "allowed_in": "infrared", "gruneisen_parameter": 0.91, "slope_cm-1_per_GPa": 5.2, "kinetic_energy_and_motion": "Mg 75%, Ca 21%; stretches Mg–Sb"}], "bulk_modulus_GPa": 44, "percent_change_of_axes_for_1_percent_of_volume": {"a": 0.3, "c": 0.4}}, "ground_state": {"method": "r²SCAN+rVV10", "program": "our DFT code", "energy_above_hull_meV_per_atom": 0, "magnetic_order": "none"}, "repeats": [{"of": "the vibrations' shifts with pressure", "report": ["The three cells' force constants were calculated again, by displacements in VASP with r²SCAN+rVV10, which gives a Grüneisen parameter of 1.32 at 245 cm⁻¹ and 0.86 at 252 cm⁻¹. The strained cells and the bulk modulus are the first calculation's, and weren't repeated."]}], "notes_on_the_results": {"notes": ["A separate calculation of its harmonic spectrum, by frozen waves, found no imaginary mode at its own wavevectors."]}, "run_times": {"this_property": ["Our DFT code, r²SCAN+rVV10 relaxation in a fixed cell, 5 runs (5 atoms, 320 k-points): from 8 s (2 steps) to 13 s (3 steps) on 4 vCPUs (AMD EPYC), summing to 50 s.", "Our DFT code, r²SCAN+rVV10 finite-difference Γ-point phonons with their ground state, 3 runs (5 atoms, 144 k-points): 12 to 14 s each on 16 vCPUs (AMD EPYC), summing to 40 s.", "Together these used 14 vCPU-minutes."]}}